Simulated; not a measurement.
{"material": "amorphous Si₉₁B₉ oxynitride with 24% N", "family": "silicate glasses and oxynitrides", "design": {"base": "Si", "second": "B", "second_percent": 9, "third": null, "third_percent": 0, "fourth": null, "fourth_percent": 0, "nitrogen": 24}, "nominal_atomic_percent": {"B": 3.28, "N": 15.26, "O": 48.32, "Si": 33.14}, "method": "One cell of this glass, which learned potentials quenched from the melt and DFT then relaxed. One cell's values scatter about the glass's. Springs kept the hot anions from pairing. So fast a quench leaves more disorder than a real glass has, and the composition may really crystallise or unmix. VASP then calculated the cells in r²SCAN+rVV10 at one k-point, without spin. A cell counts as relaxed if no force is over 0.15 eV/Å. A learned potential proposes how the ions follow a strain or a field, and directions in which it slides are pinned. That can leave one cell's modulus a fifth too high. The moduli are Voigt's averages, an upper bound. Neighbours are counted within 1.32 times the cation's usual distance to its three nearest anions, and their means are over the cations. The mean bond length averages each kind of bond's median. The formation energy is from the elements' crystals and molecules, whose runs had their own cutoff and k-meshes, with no correction. The electrons' responses are plain r²SCAN's. The spectrum is of independent electrons on a finer mesh, with the empty bands raised by HSE06's shift. Tauc's line is fitted where α is 30,000 to 200,000 per cm, and no gap is given where it ends well below the cells' lowest transitions. The index is at 633 nm, from ε∞ in a finite field, with that spectrum's dispersion.", "check_against_measurements": {"summary": "Against measurements on dense films and bulk glasses of oxides and oxynitrides, this method's mean error, and its root-mean-square error in a change, were: density 1% low and 5% (45 cases); Young's modulus 18% low and 21% (29 cases); index 1% high and 3% (34 cases); dielectric constant κ 3% low and 37% (76 cases); Tauc gap 13% low and 23% (31 cases, and 1 with no value). Over amorphous materials of all sorts, they were 1% high and 2% for 50 bond lengths, and 1% high and 13% for 53 coordination numbers. No formation energy or thermal conductivity was compared.", "properties": {"density": {"bar": "met", "least_change_taken_as_resolved": "12%"}, "Young's modulus": {"bar": "missed, with an error in a change of 21% (23% among films), against a bar of 11% and 64% for predicting no change", "least_change_taken_as_resolved": "26%"}, "refractive index": {"bar": "missed, with an error in a change of 4.1% among films, against a bar of 3.5% and 19% for predicting no change", "least_change_taken_as_resolved": "7%"}, "dielectric constant κ": {"bar": "missed, with an error in a change of 37% (45% among films), against a bar of 15% and 90% for predicting no change", "least_change_taken_as_resolved": "45%"}, "Tauc gap": {"bar": "missed, with an error in a change of 23%, against a bar of 9% and 39% for predicting no change", "least_change_taken_as_resolved": "26%"}, "mean bond length": {"bar": "missed, with an error in a change of 2.7% among films, against a bar of 2% and 22% for predicting no change", "least_change_taken_as_resolved": "4%"}, "mean coordination number": {"bar": "missed, with an error in a change of 13% (15% among films), against a bar of 10% and 69% for predicting no change", "least_change_taken_as_resolved": "17%"}}}, "caution": "Some of these results are doubtful; see the notes after them.", "atoms_in_the_cell": {"B": 3, "N": 15, "O": 48, "Si": 33}, "density_g_per_cm3": 2.383, "youngs_modulus_gpa": 84.401, "mean_coordination": 3.889, "mean_bond_length_angstrom": 1.642, "formation_energy_ev_per_atom": -2.402, "static_dielectric_constant": 4.612, "refractive_index": 1.585, "tauc_gap_ev": 6.102, "bulk_modulus_gpa": 57.845, "shear_modulus_gpa": 33.577, "electronic_dielectric_constant": 2.473, "hse06_gap_between_levels_at_gamma_ev": 4.132, "failures": [], "structure_from_the_learned_potential": {"cubic_cell_side_angstrom": 11.073, "positions_angstrom": {"B": [[5.334, 1.885, 1.357], [7.728, 7.843, 10.168], [5.265, 8.498, 1.543]], "N": [[10.582, 2.195, 8.521], [8.273, 1.772, 9.345], [2.365, 1.899, 9.596], [10.517, 8.325, 2.158], [6.579, 2.349, 0.679], [1.4, 3.947, 0.411], [4.31, 1.162, 0.579], [8.302, 6.712, 3.364], [6.587, 8.648, 4.546], [9.705, 8.268, 7.875], [2.851, 8.217, 8.781], [6.767, 4.272, 2.915], [9.193, 9.33, 4.037], [3.978, 3.741, 10.189], [5.805, 7.463, 2.076]], "O": [[1.533, 1.465, 6.917], [8.567, 4.589, 1.441], [10.986, 2.496, 5.093], [0.45, 6.293, 6.78], [4.658, 8.311, 6.472], [10.419, 5.861, 9.031], [7.32, 8.574, 9.062], [6.24, 4.933, 0.258], [2.279, 5.941, 4.812], [3.479, 6.27, 7.501], [7.883, 8.518, 0.266], [2.206, 5.685, 9.866], [2.808, 10.528, 2.294], [5.082, 2.24, 2.665], [10.92, 7.168, 4.521], [2.021, 8.153, 6.045], [9.176, 4.119, 10.188], [1.005, 8.255, 10.893], [6.391, 2.606, 5.001], [7.27, 0.174, 4.721], [7.835, 9.632, 6.587], [2.29, 3.42, 5.446], [10.305, 6.346, 0.437], [7.116, 7.19, 6.867], [0.767, 9.809, 8.824], [8.409, 1.813, 6.544], [7.11, 10.978, 10.773], [4.673, 6.403, 9.968], [9.011, 10.58, 1.523], [1.996, 1.055, 4.283], [9.712, 10.927, 7.668], [9.573, 10.005, 10.1], [2.17, 4.243, 2.919], [5.814, 6.397, 4.689], [0.174, 10.868, 2.964], [2.7, 10.234, 10.688], [9.425, 4.459, 4.071], [3.746, 5.365, 1.186], [4.403, 4.218, 4.305], [1.48, 3.862, 8.426], [10.462, 2.067, 0.147], [8.765, 1.994, 3.895], [5.444, 1.557, 9.364], [8.11, 6.544, 10.015], [1.444, 6.476, 1.734], [4.772, 9.537, 0.971], [1.567, 1.505, 1.606], [10.806, 3.017, 2.482]], "Si": [[10.576, 6.864, 7.874], [7.947, 8.382, 7.585], [0.32, 7.395, 1.023], [2.825, 4.471, 4.37], [1.643, 0.457, 2.822], [9.696, 7.722, 3.573], [3.991, 2.008, 10.098], [2.184, 5.039, 1.502], [9.439, 5.681, 10.357], [8.314, 5.034, 3.037], [0.544, 2.656, 1.13], [9.679, 2.608, 9.918], [10.05, 2.967, 3.878], [10.012, 9.913, 2.61], [3.604, 10.716, 0.874], [2.243, 3.942, 9.906], [3.304, 6.566, 9.117], [1.257, 2.23, 8.343], [8.366, 10.078, 0.124], [6.834, 1.433, 10.232], [3.236, 7.854, 7.106], [4.689, 5.084, 10.952], [5.637, 3.346, 3.764], [7.781, 9.747, 4.935], [1.44, 2.064, 5.426], [10.246, 9.795, 8.655], [7.042, 3.932, 1.231], [6.628, 7.281, 3.496], [5.949, 7.619, 5.762], [1.875, 9.152, 9.832], [7.707, 1.672, 5.086], [1.161, 6.908, 5.414], [9.192, 1.383, 7.894]]}}, "structure_relaxed_by_dft": {"cubic_cell_side_angstrom": 11.052, "positions_angstrom": {"B": [[5.337, 1.876, 1.361], [7.702, 7.82, 10.168], [5.267, 8.472, 1.538]], "N": [[10.559, 2.193, 8.497], [8.256, 1.763, 9.319], [2.366, 1.887, 9.573], [10.499, 8.32, 2.155], [6.579, 2.341, 0.677], [1.394, 3.947, 0.41], [4.316, 1.157, 0.579], [8.281, 6.702, 3.361], [6.572, 8.624, 4.532], [9.687, 8.252, 7.883], [2.841, 8.205, 8.763], [6.759, 4.259, 2.912], [9.172, 9.322, 4.031], [3.974, 3.733, 10.165], [5.786, 7.414, 2.051]], "O": [[1.529, 1.446, 6.904], [8.568, 4.584, 1.446], [10.959, 2.465, 5.079], [0.459, 6.29, 6.771], [4.661, 8.306, 6.473], [10.372, 5.821, 9.012], [7.292, 8.546, 9.056], [6.237, 4.921, 0.263], [2.288, 5.947, 4.803], [3.47, 6.263, 7.472], [7.868, 8.509, 0.282], [2.207, 5.683, 9.851], [2.812, 10.493, 2.297], [5.083, 2.227, 2.67], [10.901, 7.152, 4.509], [2.019, 8.162, 6.024], [9.133, 4.091, 10.186], [0.993, 8.256, 10.866], [6.374, 2.614, 5.009], [7.235, 0.173, 4.714], [7.807, 9.606, 6.581], [2.264, 3.43, 5.447], [10.29, 6.337, 0.433], [7.109, 7.159, 6.848], [0.77, 9.821, 8.804], [8.39, 1.818, 6.522], [7.087, 10.956, 10.755], [4.676, 6.396, 9.941], [8.993, 10.583, 1.524], [2.014, 1.06, 4.275], [9.694, 10.911, 7.629], [9.555, 10.004, 10.081], [2.157, 4.236, 2.917], [5.79, 6.377, 4.673], [0.178, 10.863, 2.961], [2.703, 10.22, 10.671], [9.417, 4.451, 4.077], [3.745, 5.35, 1.183], [4.387, 4.206, 4.299], [1.482, 3.852, 8.405], [10.458, 2.047, 0.136], [8.735, 1.989, 3.873], [5.434, 1.549, 9.336], [8.079, 6.519, 10.022], [1.446, 6.478, 1.733], [4.787, 9.524, 0.97], [1.579, 1.499, 1.597], [10.787, 3.008, 2.473]], "Si": [[10.556, 6.841, 7.872], [7.925, 8.356, 7.579], [0.317, 7.393, 1.02], [2.814, 4.471, 4.368], [1.653, 0.455, 2.818], [9.674, 7.712, 3.568], [3.989, 2.003, 10.075], [2.179, 5.038, 1.501], [9.409, 5.654, 10.354], [8.301, 5.026, 3.042], [0.551, 2.649, 1.122], [9.661, 2.594, 9.896], [10.029, 2.953, 3.866], [9.993, 9.907, 2.611], [3.611, 10.692, 0.877], [2.238, 3.942, 9.885], [3.304, 6.557, 9.091], [1.253, 2.216, 8.329], [8.352, 10.068, 0.128], [6.82, 1.431, 10.21], [3.231, 7.857, 7.09], [4.688, 5.077, 10.927], [5.625, 3.342, 3.763], [7.755, 9.728, 4.928], [1.44, 2.057, 5.42], [10.227, 9.789, 8.632], [7.044, 3.922, 1.229], [6.602, 7.264, 3.477], [5.937, 7.597, 5.751], [1.87, 9.146, 9.809], [7.681, 1.668, 5.071], [1.163, 6.907, 5.404], [9.172, 1.383, 7.869]]}}, "notes_on_the_results": {"known_limit": "Over the 6 cells of amorphous Si₉₁B₉ oxynitride with 24% N, 5 of the 20 B atoms have only two neighbours. The learned potential's fast quench often leaves such atoms, so boron's coordination here, and the properties that depend on it, needn't be a real glass's."}, "run_times": ["melt and quench on the learned potential PET-MAD-S 1.6 (with VASP's single points, to correct its pressure), 6 runs (99 to 104 atoms): 3,962 to 7,757 s each on 4 vCPUs (AMD EPYC, Intel Xeon).", "r²SCAN+rVV10 relaxation in VASP, 6 runs (99 to 104 atoms): 279 to 809 s each on 16 vCPUs (AMD EPYC).", "r²SCAN response to a field in VASP, 4 runs (99 to 104 atoms): 454 to 1,887 s each on 16 vCPUs (AMD EPYC, Intel Xeon).", "r²SCAN+rVV10 force constants in VASP, 4 runs (99 to 104 atoms): 305 to 564 s each on 16 vCPUs (AMD EPYC, Intel Xeon).", "r²SCAN+rVV10 elastic constants in VASP, 6 runs (99 to 104 atoms): 670 to 1,253 s each on 16 vCPUs (AMD EPYC, Intel Xeon).", "HSE06 levels in VASP, 4 runs (99 to 104 atoms): 136 to 186 s each on 16 vCPUs (AMD EPYC).", "r²SCAN optical spectrum in VASP, 4 runs (99 to 104 atoms): 373 to 669 s each on 16 vCPUs (AMD EPYC).", "r²SCAN response to a field in VASP (again, by damped steps, as the Born charges had missed their sum rule) (104 atoms): 899 s on 16 vCPUs (Intel Xeon)."]}